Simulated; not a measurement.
{"formula": "PaPt2Al", "space_group": "P6_3/mmc", "property": "relaxed structure and formation energy", "method": {"name": "r²SCAN", "program": "dft", "known_error": "On compounds of Pa to Cm in our tests, with or without rVV10, it missed over 50 measured formation enthalpies by 0.07 to 0.08 eV per atom and 147 volumes by 2.2% on average."}, "notes": ["A learned potential took the relaxation's first steps, and DFT finished it. No distortion of lower symmetry was looked for, except any that an order of spins or orbitals brings, so the crystal may be unstable against one.", "The values with spin–orbit coupling rest on a further run, with no atom moved. All the others leave it out. With Pa to Cm we haven't tested the coupling's effect on the formation energy against measurement, and it can differ much between functionals and between programs.", "The hull is built from a list of measured and predicted phases of these elements, in the same method. Most of those were relaxed by a learned potential and then loosely by DFT, which in a few left the potential's cell as it was.", "In our tests the cohesive energies of 22 transition metals missed by 0.4 eV per atom on average, and a compound carries its elements' errors in proportion.", "In our tests the cohesive energies of Th to Cm missed by up to 1 eV per atom.", "The states at the Fermi level are averaged over about 0.1 eV.", "Few compounds of Pa have been made, so a missing competing phase is likelier than usual.", "Protactinium has no stable isotope, so this crystal is radioactive.", "DFT can miss strong correlation in the 5f bands of protactinium, so the real states at the Fermi level may be quite different."], "values": {"formation_energy_eV_per_atom": -1.115, "energy_above_hull_meV_per_atom": 0, "cohesive_energy_eV_per_atom": 6.45, "band_gap_eV": 0.0, "states_at_fermi_level_per_eV_per_atom": 0.67, "unenhanced_sommerfeld_coefficient_mJ_per_K2_per_mol_of_atoms": 1.58, "density_g_per_cm3": 14.23, "volume_Å3_per_atom": 18.91, "magnetic_order": "none", "formation_energy_with_spin_orbit_eV_per_atom": -1.139, "band_gap_with_spin_orbit_eV": 0.0, "states_at_fermi_level_with_spin_orbit_per_eV_per_atom": 0.67, "dimensions_of_bonding": 3, "is_polar": false, "nearest_neighbours_Å": {"Pt–Al": 2.64, "Pa–Pt": 2.95}, "neighbours": {"Pa": "8 Pt (6 at 2.95 and 2 at 3.04 Å) and 6 Al at 3.40 Å", "Pt": "3 Al at 2.64 Å, 4 Pa (3 at 2.95 and 1 at 3.04 Å) and 4 Pt (3 at 2.95 and 1 at 3.03 Å)", "Al": "6 Pt at 2.64 Å and 6 Pa at 3.40 Å"}, "lowest_mixture_of_other_formulas": [{"formula": "Pa3Pt4Al2", "space_group": "C2/m", "share_of_atoms": 0.45, "formation_energy_eV_per_atom": -1.046, "structure_is_from": "Alexandria"}, {"formula": "PaPt2", "space_group": "I4/mmm", "share_of_atoms": 0.3, "formation_energy_eV_per_atom": -1.155, "structure_is_by_analogy": true}, {"formula": "Pt2Al3", "space_group": "P-3m1", "share_of_atoms": 0.25, "formation_energy_eV_per_atom": -1.083, "structure_is_from": "the Materials Project"}], "energy_above_that_mixture_meV_per_atom": -28}, "structure": {"cell": {"a": 4.376, "c": 9.12}, "sites": [["Pa", "2c", "1/3", "2/3", 0.25], ["Pt", "4f", "1/3", "2/3", 0.5837], ["Al", "2a", 0, 0, 0]], "relaxed_in": "r²SCAN", "before_relaxation": {"source": "a calculated one from the Alexandria database", "space_group": "P6_3/mmc", "cell": {"a": 4.402, "c": 9.14}, "sites": [["Pa", "2c", "1/3", "2/3", 0.25], ["Pt", "4f", "1/3", "2/3", 0.5839], ["Al", "2a", 0, 0, 0]]}}, "notes_on_the_results": {"notes": ["The formation energy is relative to tetragonal Pa, fcc Pt and fcc Al.", "Learned potentials relaxed some other structures of this formula and put them higher, and DFT didn't calculate them. The nearest is in space group Fm-3m, and is estimated to lie about 210 meV per atom higher.", "The relaxed crystal is itself among the listed phases, one from Alexandria.", "No lower state came from starting with parallel or opposed spins."]}, "run_times": {"relaxation_and_ground_state": ["The learned potential PET-MAD, first guess at the structure, which DFT may not use (8 atoms): 16 s on 4 vCPUs (AMD EPYC).", "r²SCAN single point, 8 runs: from 13 s (8 atoms, 256 k-points, light settings) to 90 s (8 atoms, 256 k-points, spin-polarised, light settings) on 4 vCPUs, summing to 5.5 min.", "r²SCAN single point, 2 runs (16 atoms, 128 k-points, spin-polarised, light settings): 32 to 35 s each on 16 vCPUs (AMD EPYC).", "r²SCAN relaxation, 2 runs (8 atoms): 71 s (726 k-points, 5 steps) and 73 s (324 k-points, 8 steps) on 4 vCPUs.", "r²SCAN single point with band energies (8 atoms, 405 k-points, bands at 147 k-points): 24 s on 4 vCPUs (Intel Xeon 6975P-C).", "r²SCAN single point with density of states (8 atoms, 196 k-points, 1,568-point k-mesh for the density of states): 12 s on 4 vCPUs (AMD EPYC 9R45).", "r²SCAN+SOC single point with density of states (8 atoms, 196 k-points, 1,568-point k-mesh for the density of states): 90 s on 16 vCPUs (Intel Xeon).", "Together these used 77 vCPU-minutes."]}}